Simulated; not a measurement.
{"formula": "MgGa2Al", "space_group": "P4/mmm", "property": "plasma frequency and Fermi velocity", "method": {"name": "r²SCAN", "program": "The DFT code and BoltzTraP2 26.3.1", "known_error": "In our tests on 28 metals, its plasma frequencies missed the measured ones by 13% in the median and were mostly too high, most of all in the magnets Fe and FeSn, at 1.7 and 2.6 times the measured."}, "notes": ["BoltzTraP2 interpolated the bands from 666 irreducible k-points. The sums over the Fermi surface are at 300 K, without spin–orbit coupling. The plasma frequency is Drude's, unscreened. All electrons are taken to have one mean free path λ, which isn't calculated. Correlations that make electrons heavier are left out."], "values": {"plasma_frequency_eV": 10.5, "rms_fermi_velocity_1e5_m_per_s": 14.8, "resistivity_times_mean_free_path_1e-16_ohm_m2": 6.86, "lowest_plasma_frequency_eV": 10.1, "highest_plasma_frequency_eV": 10.7, "resistivity_times_mean_free_path_along_best_axis_1e-16_ohm_m2": 6.68, "resistivity_times_mean_free_path_along_worst_axis_1e-16_ohm_m2": 7.23}, "structure": {"cell": {"a": 4.187, "c": 3.98}, "sites": [["Mg", "1a", 0, 0, 0], ["Ga", "2e", 0, 0.5, 0.5], ["Al", "1c", 0.5, 0.5, 0]], "relaxed_in": "r²SCAN", "starting_structure": "a calculated one from the Alexandria database"}, "ground_state": {"method": "r²SCAN", "program": "dft", "energy_above_hull_meV_per_atom": 87, "magnetic_order": "none"}, "notes_on_the_results": {"notes": ["The plasma frequency is 10.70 eV in the ab plane and 10.10 along c, with a root mean square of 10.50. On their own k-mesh, these sums have 0.34 states per eV and atom at the Fermi level.", "The resistivity times λ is 6.68 × 10⁻¹⁶ Ω m² in the ab plane and 7.23 along c, with a harmonic mean of 6.86.", "The remaining notes are on the crystal's structure and ground state.", "Another structure of this formula, one from Alexandria in space group Pnma, lies 37 meV per atom below the crystal."]}, "run_times": {"this_property": ["r²SCAN single point with band energies, 5 runs (4 atoms, 600 k-points): from 8 s (bands at 112 k-points) to 13 s (bands at 666 k-points) on 4 vCPUs (Intel Xeon), summing to 52 s.", "BoltzTraP2, band interpolation and Boltzmann transport, 3 runs (4 atoms, 5 bands): from 9 s (112 irreducible k-points) to 12 s (666 irreducible k-points) on 4 vCPUs (AMD EPYC), summing to 30 s.", "Together these used 5.5 vCPU-minutes."]}}